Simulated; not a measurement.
{"formula": "K4U3TiS8", "space_group": "R-3m", "property": "orbital make-up of the electronic states", "method": {"name": "r²SCAN+rVV10, with Löwdin's projections of the states", "program": "our DFT code", "known_error": "In our tests on 61 crystals, our DFT code and VASP agreed within 0.05 eV on a centre and 1 point on a share nine times in ten, but another choice of orbitals often changes a share by 10 to 60% of itself, and typically moves a centre by 0.1 eV, or by 0.3 for an early metal's d and 0.7 for a metal's p."}, "notes": ["Our DFT code projects the states on free atoms' orbitals, made orthogonal by Löwdin's method, and our own script averages over energy, so counts and shares are approximate.", "A shell's centre is the mean energy of the middle 80% of its filled states, over all its element's atoms, and its marks are the means around their 10% and 90% points. Its count includes its share of the bonds, so a formally empty shell has one too.", "Energies are from the Fermi level, and states are counted down to −12 eV, or −17 for K 3p, U 6d, Ti 3d and S 3p. A shell may have gaps between its marks, so its centre is a mean and needn't be a level. Weight in a distant band can pull a mark far out, and the centre too.", "In reality the 5f states of U are much changed by spin–orbit coupling and by correlation, which are left out, so their figures are only a rough guide.", "Densities of states are of both spins, and are converged to about 5%, except beside narrow peaks and in dips. Those at the Fermi level are averaged over about 0.1 eV, so beside a steep edge they take in its tail.", "The empty d shell of K isn't projected on, though those of Ca, Sr and Ba are. So the other atoms' figures take in part of that weight, and can read up to about a fifth higher than they would beside one of those three.", "The rest of the states lies in shells that aren't named, such as most elements' outer s, or in no orbital, as between the atoms. Most metals' empty p shells aren't projected on, so their neighbours' counts and shares take in part of that weight.", "The d shell of U is wide enough to take in part of the neighbours' states, so its weight in the filled states and at the Fermi level can be too high.", "The remaining notes are on the crystal's structure and ground state.", "A partly filled 5f shell has several states in r²SCAN, and a calculation can end in one that is up to 0.1 eV per atom above the lowest, with another gap and another ranking of the magnetic orders.", "The ground state's moments on uranium are the spins alone, without the orbital moments that spin–orbit coupling brings. The real moments on uranium, and their order, may be quite different, or they may vanish.", "r²SCAN puts the filled 5f levels of uranium too high and the empty ones too low, which can close a gap.", "Without a U, r²SCAN+rVV10 can turn an insulating sulfide or selenide with moments into a metal, as r²SCAN did GaV₄S₈ in our tests, though most such metals had no gap in HSE06 either.", "r²SCAN+rVV10 can give a metal moments that are too large, or that the real one lacks, and can choose the wrong order."], "caution": "The crystal's structure or ground state is in some doubt; see the notes after the results.", "structure": {"cell": {"a": 8.011, "c": 21.816}, "sites": [["K", "3a", 0, 0, 0], ["K", "9e", 0.5, 0, 0], ["U", "9d", 0.5, 0, 0.5], ["Ti", "3b", 0, 0, 0.5], ["S", "6c", 0, 0, 0.2369], ["S", "18h", 0.1605, 0.8395, 0.567]], "relaxed_in": "r²SCAN+rVV10", "starting_structure": "a calculated one from the Alexandria database"}, "values": {"filled_shells": {"K 3p": {"electrons_per_atom": 6.0, "centre_eV": -15.15, "lower_mark_eV": -15.4, "upper_mark_eV": -14.7}, "U 6d": {"electrons_per_atom": 2.2, "centre_eV": null, "lower_mark_eV": null, "upper_mark_eV": -2.0}, "U 5f": {"electrons_per_atom": 3.0, "centre_eV": -0.95, "lower_mark_eV": -3.4, "upper_mark_eV": -0.4}, "Ti 3d": {"electrons_per_atom": 2.7, "centre_eV": -1.93, "lower_mark_eV": -5.3, "upper_mark_eV": -0.3}, "S 3p": {"electrons_per_atom": 4.7, "centre_eV": -3.92, "lower_mark_eV": -5.1, "upper_mark_eV": -3.0}}, "states_at_the_fermi_level_per_eV_per_atom": 0.2, "mean_states_per_eV_per_atom_in_ranges_from_the_fermi_level": {"−1.5 to 0 eV": 0.42, "−0.3 to 0 eV": 0.23, "0 to 0.3 eV": 0.32, "0 to 1.5 eV": 0.78}, "shares_at_the_fermi_level_percent": {"U 5f": 51, "Ti 3d": 18, "U 6d": 16, "S 3p": 11, "the rest": 4}, "states_at_the_fermi_level_per_eV_per_atom_of_its_element": {"U 6d": 0.18, "U 5f": 0.54, "Ti 3d": 0.57, "S 3p": 0.043}}, "ground_state": {"method": "r²SCAN+rVV10", "program": "our DFT code", "energy_above_hull_meV_per_atom": 25, "magnetic_order": "antiferromagnetic", "kind_of_order_is_decided_in_this_method": false}, "notes_on_the_results": {"notes": ["Part of U 6d lies far down, among the s bands, which pull its lower mark down to −13.6 eV, and can pull its centre too, which comes out at −5.52 eV, so neither is given as a value.", "Within 1.5 eV of the Fermi level the density of states, per eV and atom and averaged over about 0.1 eV, is highest (1.98) at the upper end of that range. Unaveraged, it is under 0.002, as in a gap or a very light band, from about −2.73 to −0.98 eV.", "The remaining notes are on the crystal's structure and ground state.", "The magnetic order is undecided, since the lowest states are too close to rank with confidence.", "The Ti ions lie on a symmetry axis and, by a rough count from the net moment, may have their d level partly filled, and no run started from a Jahn–Teller distortion that alternates from ion to ion. So r²SCAN+rVV10 could have missed a gap that needs such a distortion, or an order of the orbitals or charges.", "Spin–orbit coupling takes the ground state's density of states at the Fermi level from 0.20 to 0.02 per eV per atom."]}, "run_times": {"this_property": ["Our DFT code, r²SCAN+rVV10 single point with density of states (32 atoms, 5×5×5 k-mesh, 10×10×10 k-mesh for the density of states, spin-polarised): 9.4 min on 16 vCPUs (Intel Xeon)."]}}